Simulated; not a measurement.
{"formula": "Pd2S3", "space_group": "Cmcm", "property": "orbital make-up of the electronic states", "method": {"name": "r²SCAN+rVV10, with Löwdin's projections of the states", "program": "our DFT code", "known_error": "In our tests on 61 crystals, our DFT code and VASP agreed within 0.05 eV on a centre and 1 point on a share nine times in ten, but another choice of orbitals often changes a share by 10 to 60% of itself, and typically moves a centre by 0.1 eV, or by 0.3 for an early metal's d and 0.7 for a metal's p."}, "notes": ["Our DFT code projects the states on free atoms' orbitals, made orthogonal by Löwdin's method, and our own script averages over energy, so counts and shares are approximate.", "A shell's centre is the mean energy of the middle 80% of its filled states, over all its element's atoms, and its marks are the means around their 10% and 90% points. Its count includes its share of the bonds, so a formally empty shell has one too.", "Energies are from the valence-band top, and states are counted down to −12 eV, or −17 for S 3p. A shell may have gaps between its marks, so its centre is a mean and needn't be a level. Weight in a distant band can pull a mark far out, and the centre too.", "The shares of the highest filled and the lowest empty state are means over any states that are degenerate with them. Those within 0.3 eV can differ, since a flatter band nearby can outweigh that state.", "The rest of the states lies in shells that aren't named, such as most elements' outer s, or in no orbital, as between the atoms. Most metals' empty p shells aren't projected on, so their neighbours' counts and shares take in part of that weight."], "caution": "The crystal's structure or ground state is in some doubt; see the notes after the results.", "values": {"filled_shells": {"Pd 4d": {"electrons_per_atom": 8.9, "centre_eV": -3.39, "lower_mark_eV": -5.9, "upper_mark_eV": -1.4}, "S 3p": {"electrons_per_atom": 4.3, "centre_eV": -4.38, "lower_mark_eV": -7.3, "upper_mark_eV": -1.4}}, "shares_within_0.3_eV_of_the_valence_band_top_percent": {"Pd 4d": 60, "S 3p": 31, "the rest": 9}, "shares_within_0.3_eV_of_the_conduction_band_bottom_percent": {"S 3p": 53, "Pd 4d": 37, "the rest": 10}, "shares_of_the_highest_filled_state_percent": {"Pd 4d": 60, "S 3p": 29, "the rest": 10}, "shares_of_the_lowest_empty_state_percent": {"S 3p": 48, "Pd 4d": 40, "the rest": 12}}, "structure": {"cell": {"a": 5.87, "b": 11.967, "c": 5.685}, "sites": [["Pd", "8d", 0.25, 0.25, 0], ["S", "4c", 0, 0.1435, 0.25], ["S", "8g", 0.1769, 0.4004, 0.25]], "relaxed_in": "r²SCAN+rVV10", "starting_structure": "a calculated one from the Open Quantum Materials Database"}, "ground_state": {"method": "r²SCAN+rVV10", "program": "our DFT code", "energy_above_hull_meV_per_atom": 74, "magnetic_order": "none"}, "notes_on_the_results": {"notes": ["The remaining notes are on the crystal's structure and ground state.", "In r²SCAN+rVV10, a gap as narrow as this crystal's is often half the real one, or less."]}, "run_times": {"this_property": ["Our DFT code, r²SCAN+rVV10 single point with density of states (10 atoms, 180 k-points, 1,210-point k-mesh for the density of states): 16 s on 16 vCPUs (AMD EPYC)."]}}